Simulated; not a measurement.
{"material": "CuPd(110) on ThO₂(110) (fluorite structure)", "family": "metal films on oxides and halides", "design": {"metal": "CuPd(110)", "substrate": "ThO2(110)"}, "interface": "CuPd(110) on ThO₂(110) (fluorite structure)", "metal_structure": "caesium chloride", "model": "A clean film on a clean face, at 0 K. It is strained to a common cell with at least six of its atoms to a layer, and never to a smaller one or a multiple of that, even where the two lattices match, so it usually meets the face at many different sites. The work of adhesion is the work to part them, or twice the metal's surface energy if that is less. The contact angle follows from it by the Young–Dupré equation.", "method": "r²SCAN+rVV10 with PAW at 450 eV, in the DFT code. The learned potential PET-MAD searched for the face's reconstruction and the film's placing, and DFT relaxed the lowest that it found, with the ceramic's lower half held and the film's outer layers rigid. There is no dipole correction. Each material's crystal and surface energy, and an insulator's band edges, were calculated once beforehand, and aren't among this design's timed runs.", "check_against_measurements": {"summary": "The work of adhesion was compared with published wetting, mostly read at second hand (Harding 1970, Ogino 1973, Li 1992, Gladkikh 2015, and others). Nearly all is of liquid drops, whose works were divided by 0.78, the median ratio of the liquids' measured tensions to the calculated surface energies. On 46 pairs, changes were 0.73 J/m² off, against 0.84 for predicting none, but changes of substrate alone were no better than predicting none, and Fe, Co and Ni on silica came out about 1 J/m² too low. So the least change is supported only for a change of metal. A single contact angle, fitted to all pairs, does better, at 0.60. Pairs that reacted in the laboratory were left out, though some are allowed here, such as Ti on MgO. The angle was not scored, and the height and the barrier are unchecked. Three pairs that were found later, on Y₂O₃ and BaTiO₃, were missed by 0.4 to 0.6 J/m², and leave those figures nearly as they are. Only 16 of the listed crystals were compared, so the rest are unchecked, as are films of Sb, Bi and compounds.", "properties": {"work of adhesion": {"bar": "missed, with an error in a change of 0.73 J/m² where at most 0.45 was allowed, and 73% of signs right where 80% were needed", "least_change_taken_as_resolved": "0.8 J/m²"}}, "failed": {"a work of adhesion's change between two substrates": "an error in a change of 0.68 J/m², against a bar of 0.45 and 0.60 for predicting no change"}}, "warnings": ["The film is perfectly ordered, and none of its elements is let gather at a face. Its contact angle is only formal."], "work_of_adhesion_J_per_m2": 1.21, "work_to_part_J_per_m2": 1.21, "work_to_part_before_sides_relax_J_per_m2": 1.52, "work_to_part_by_PET_MAD_J_per_m2": 0.75, "given_back_as_sides_relax_J_per_m2": {"film": 0.23, "ceramic": 0.08}, "contact_angle_degrees": 112, "metal_surface_energy_J_per_m2": 1.95, "ceramic_surface_energy_mean_of_both_faces_J_per_m2": 1.63, "first_layer_above_highest_ceramic_atom_angstrom": 2.3, "first_layer_to_nearest_ceramic_atom": {"Cu–O": {"least_angstrom": 2.0, "mean_angstrom": 2.79, "film_atoms": 9, "film_atoms_near_the_least": 2, "near_means_within_angstrom": 0.35}, "Cu–Th": {"least_angstrom": 2.93, "mean_angstrom": 3.26, "film_atoms": 9, "film_atoms_near_the_least": 5, "near_means_within_angstrom": 0.35}, "Pd–O": {"least_angstrom": 2.31, "mean_angstrom": 2.78, "film_atoms": 9, "film_atoms_near_the_least": 3, "near_means_within_angstrom": 0.35}, "Pd–Th": {"least_angstrom": 2.8, "mean_angstrom": 3.19, "film_atoms": 9, "film_atoms_near_the_least": 4, "near_means_within_angstrom": 0.35}}, "in_the_top_angstrom_of_a_cell_of_the_bare_face": "2 O and 1 Th", "area_angstrom2": 110.4, "film_principal_strains": [0.0465, -0.0582], "angle_as_laid_between_film_shortest_in_plane_bond_and_face_shortest_repeat_degrees": 6.7, "k_mesh": [3, 2, 1], "electron_barrier_with_HSE06_edges_eV": 3.48, "ceramic_HSE06_gap_on_its_mesh_eV": 6.26, "barrier_range_over_the_middle_atoms_eV": 0.28, "barrier_definition": "The bulk's HSE06 conduction edge, lined up on the electrostatic potential at the slab's middle atoms, less the slab's r²SCAN+rVV10 Fermi level. The range is the span of those atoms' line-ups. That span is between single sites of a thin, relaxed slab, and isn't the mean's error. In 173 test designs the innermost atoms alone moved the mean by at most about 0.25 eV.", "bulk_HSE06_and_r2SCAN_edges_seconds_on_16_CPUs": 8, "crystals": ["CuPd is indexed in Pm-3m, with a = 2.966 Å, as DFT relaxed it. It started from the Crystallography Open Database's entry 9008813, which PET-MAD relaxed first."], "structure_relaxed_by_PET_MAD": {"cell_angstrom": [[-7.901, 5.587, 0.0], [-3.951, -11.174, 0.0], [0.0, 0.0, 27.775]], "elements": ["O", "O", "O", "O", "O", "Th", "Th", "Th", "Th", "Th", "O", "O", "O", "O", "O", "O", "O", "O", "O", "O", "Th", "Th", "Th", "Th", "Th", "O", "O", "O", "O", "O", "O", "O", "O", "O", "O", "Th", "Th", "Th", "Th", "Th", "O", "O", "O", "O", "O", "O", "O", "O", "O", "O", "Th", "Th", "Th", "Th", "Th", "O", "O", "O", "O", "O", "O", "O", "O", "O", "O", "Th", "Th", "Th", "Th", "Th", "O", "O", "O", "O", "O", "Pd", "Pd", "Pd", "Pd", "Pd", "Pd", "Pd", "Pd", "Pd", "Cu", "Cu", "Cu", "Cu", "Cu", "Cu", "Cu", "Cu", "Cu", "Pd", "Pd", "Pd", "Pd", "Pd", "Pd", "Pd", "Pd", "Pd", "Cu", "Cu", "Cu", "Cu", "Cu", "Cu", "Cu", "Cu", "Cu", "Pd", "Pd", "Pd", "Pd", "Pd", "Pd", "Pd", "Pd", "Pd", "Cu", "Cu", "Cu", "Cu", "Cu", "Cu", "Cu", "Cu", "Cu", "Pd", "Pd", "Pd", "Pd", "Pd", "Pd", "Pd", "Pd", "Pd", "Cu", "Cu", "Cu", "Cu", "Cu", "Cu", "Cu", "Cu", "Cu"], "positions_angstrom": [[-5.926, -1.314, 5.5], [-9.876, -6.901, 5.5], [-1.975, -1.314, 5.5], [-5.926, -6.901, 5.5], [-9.876, -1.314, 5.5], [-7.9, -5.586, 5.588], [-7.9, 0.001, 5.588], [-3.95, -5.586, 5.588], [-3.95, 0.001, 5.588], [-11.851, -5.586, 5.588], [-5.926, -4.271, 5.5], [-5.926, 1.316, 5.5], [-1.975, -4.271, 5.5], [-1.975, 1.316, 5.5], [-9.876, -4.271, 5.5], [-7.901, -4.206, 7.403], [-7.901, 1.381, 7.403], [-3.95, -4.206, 7.403], [-3.95, 1.381, 7.403], [-3.95, -9.792, 7.403], [-5.925, -2.793, 7.338], [-5.925, 2.794, 7.338], [-1.975, -2.793, 7.338], [-5.925, -8.38, 7.338], [-9.876, -2.793, 7.338], [-7.901, -1.381, 7.403], [-7.901, 4.206, 7.403], [-3.95, -1.381, 7.403], [-7.901, -6.968, 7.403], [-3.95, -6.968, 7.403], [-5.926, -1.397, 9.384], [-5.926, 4.19, 9.384], [-1.975, -1.397, 9.384], [-5.926, -6.984, 9.384], [-9.876, -1.397, 9.384], [-7.901, -5.587, 9.384], [-7.901, -0.0, 9.384], [-3.95, -5.587, 9.384], [-3.95, -0.0, 9.384], [0.0, 0.0, 9.384], [-5.926, -4.19, 9.384], [-5.926, 1.397, 9.384], [-1.975, -4.19, 9.384], [-1.975, 1.397, 9.384], [-9.876, -4.19, 9.384], [-7.954, -4.2, 11.35], [-7.957, 1.386, 11.359], [-3.9, -4.2, 11.352], [-3.937, 1.391, 11.34], [-3.907, -9.794, 11.376], [-5.922, -2.803, 11.449], [-5.925, 2.793, 11.434], [-1.973, -2.777, 11.475], [-5.925, -8.392, 11.484], [-9.874, -2.783, 11.449], [-7.839, -1.386, 11.355], [-7.908, 4.198, 11.334], [-3.996, -1.379, 11.369], [-7.855, -6.972, 11.355], [-3.999, -6.976, 11.349], [-5.925, -1.431, 13.466], [-9.867, -6.883, 13.2], [-1.978, -1.321, 13.231], [-5.936, -6.943, 13.417], [-9.877, -1.284, 13.148], [-7.889, -5.583, 13.244], [-7.901, -0.005, 13.249], [-3.953, -5.587, 13.235], [-3.94, 0.009, 13.257], [-11.851, -5.594, 13.258], [-5.93, -4.299, 13.146], [-5.941, 1.284, 13.182], [-1.976, -4.226, 13.435], [-1.964, 1.326, 13.255], [-9.852, -4.147, 13.443], [-15.073, -7.644, 15.85], [-13.749, -0.888, 15.757], [-9.814, 1.098, 15.702], [-12.421, -3.307, 15.841], [-8.531, -1.474, 15.925], [-16.458, -5.206, 16.03], [-11.165, -5.8, 16.026], [-15.109, 1.637, 15.915], [-9.79, -8.273, 15.74], [-12.432, 1.35, 15.958], [-15.058, -3.044, 15.885], [-11.094, -1.106, 15.958], [-13.773, -5.45, 15.962], [-9.815, -3.664, 15.403], [-13.782, 3.786, 15.45], [-12.393, -7.981, 15.892], [-8.472, -6.141, 16.048], [-11.132, -10.391, 16.017], [-13.451, 2.422, 17.998], [-16.063, -1.98, 18.068], [-12.157, -0.105, 18.058], [-14.791, -4.437, 18.082], [-10.754, -2.605, 17.956], [-6.808, -0.738, 17.986], [-13.414, -6.918, 18.043], [-9.495, -5.022, 18.045], [-12.185, -9.402, 18.072], [-10.816, 2.066, 17.975], [-13.433, -2.273, 17.986], [-9.524, -0.364, 17.984], [-12.168, -4.692, 18.051], [-8.155, -2.883, 18.04], [-16.023, -6.659, 18.047], [-10.755, -7.283, 18.019], [-14.733, 0.195, 17.993], [-17.47, -4.062, 18.03], [-15.713, -8.011, 20.178], [-14.396, -1.182, 20.178], [-10.446, 0.68, 20.178], [-13.079, -3.665, 20.178], [-9.129, -1.803, 20.178], [-17.03, -5.528, 20.178], [-11.762, -6.148, 20.178], [-15.713, 1.301, 20.178], [-10.446, -8.631, 20.178], [-13.079, 0.991, 20.178], [-15.713, -3.355, 20.178], [-11.762, -1.492, 20.178], [-14.396, -5.838, 20.178], [-10.446, -3.976, 20.178], [-14.396, 3.474, 20.178], [-13.079, -8.321, 20.178], [-9.129, -6.459, 20.178], [-11.762, -10.804, 20.178], [-13.738, 2.232, 22.275], [-16.371, -2.113, 22.275], [-12.421, -0.251, 22.275], [-15.055, -4.596, 22.275], [-11.104, -2.734, 22.275], [-7.154, -0.872, 22.275], [-13.738, -7.079, 22.275], [-9.787, -5.217, 22.275], [-12.421, -9.562, 22.275], [-11.104, 1.922, 22.275], [-13.738, -2.424, 22.275], [-9.787, -0.561, 22.275], [-12.421, -4.907, 22.275], [-8.47, -3.044, 22.275], [-16.372, -6.769, 22.275], [-11.104, -7.39, 22.275], [-15.055, 0.059, 22.275], [-17.688, -4.286, 22.275]]}, "structure_relaxed_by_DFT": {"cell_angstrom": [[-7.901, 5.587, 0.0], [-3.951, -11.174, 0.0], [0.0, 0.0, 27.775]], "elements": ["O", "O", "O", "O", "O", "Th", "Th", "Th", "Th", "Th", "O", "O", "O", "O", "O", "O", "O", "O", "O", "O", "Th", "Th", "Th", "Th", "Th", "O", "O", "O", "O", "O", "O", "O", "O", "O", "O", "Th", "Th", "Th", "Th", "Th", "O", "O", "O", "O", "O", "O", "O", "O", "O", "O", "Th", "Th", "Th", "Th", "Th", "O", "O", "O", "O", "O", "O", "O", "O", "O", "O", "Th", "Th", "Th", "Th", "Th", "O", "O", "O", "O", "O", "Pd", "Pd", "Pd", "Pd", "Pd", "Pd", "Pd", "Pd", "Pd", "Cu", "Cu", "Cu", "Cu", "Cu", "Cu", "Cu", "Cu", "Cu", "Pd", "Pd", "Pd", "Pd", "Pd", "Pd", "Pd", "Pd", "Pd", "Cu", "Cu", "Cu", "Cu", "Cu", "Cu", "Cu", "Cu", "Cu", "Pd", "Pd", "Pd", "Pd", "Pd", "Pd", "Pd", "Pd", "Pd", "Cu", "Cu", "Cu", "Cu", "Cu", "Cu", "Cu", "Cu", "Cu", "Pd", "Pd", "Pd", "Pd", "Pd", "Pd", "Pd", "Pd", "Pd", "Cu", "Cu", "Cu", "Cu", "Cu", "Cu", "Cu", "Cu", "Cu"], "positions_angstrom": [[-5.926, -1.314, 5.5], [-9.876, -6.901, 5.5], [-1.975, -1.314, 5.5], [-5.926, -6.901, 5.5], [-9.876, -1.314, 5.5], [-7.9, -5.586, 5.588], [-7.9, 0.001, 5.588], [-3.95, -5.586, 5.588], [-3.95, 0.001, 5.588], [-11.851, -5.586, 5.588], [-5.926, -4.271, 5.5], [-5.926, 1.316, 5.5], [-1.975, -4.271, 5.5], [-1.975, 1.316, 5.5], [-9.876, -4.271, 5.5], [-7.901, -4.206, 7.403], [-7.901, 1.381, 7.403], [-3.95, -4.206, 7.403], [-3.95, 1.381, 7.403], [-3.95, -9.792, 7.403], [-5.925, -2.793, 7.338], [-5.925, 2.794, 7.338], [-1.975, -2.793, 7.338], [-5.925, -8.38, 7.338], [-9.876, -2.793, 7.338], [-7.901, -1.381, 7.403], [-7.901, 4.206, 7.403], [-3.95, -1.381, 7.403], [-7.901, -6.968, 7.403], [-3.95, -6.968, 7.403], [-5.926, -1.397, 9.384], [-5.926, 4.19, 9.384], [-1.975, -1.397, 9.384], [-5.926, -6.984, 9.384], [-9.876, -1.397, 9.384], [-7.901, -5.587, 9.384], [-7.901, 0.0, 9.384], [-3.95, -5.587, 9.384], [-3.95, 0.0, 9.384], [0.0, 0.0, 9.384], [-5.926, -4.19, 9.384], [-5.926, 1.397, 9.384], [-1.975, -4.19, 9.384], [-1.975, 1.397, 9.384], [-9.876, -4.19, 9.384], [-7.944, -4.19, 11.362], [-7.919, 1.394, 11.365], [-3.913, -4.189, 11.34], [-3.955, 1.397, 11.362], [-3.929, -9.787, 11.376], [-5.925, -2.802, 11.396], [-5.926, 2.797, 11.379], [-1.977, -2.787, 11.405], [-5.929, -8.385, 11.412], [-9.879, -2.783, 11.402], [-7.866, -1.389, 11.364], [-7.89, 4.191, 11.353], [-3.988, -1.385, 11.373], [-7.884, -6.975, 11.364], [-3.985, -6.987, 11.349], [-5.937, -1.389, 13.435], [-9.861, -6.934, 13.284], [-1.989, -1.325, 13.236], [-5.937, -6.936, 13.367], [-9.876, -1.315, 13.204], [-7.882, -5.57, 13.224], [-7.926, -0.003, 13.224], [-3.96, -5.586, 13.19], [-3.917, 0.004, 13.232], [-11.884, -5.595, 13.228], [-5.911, -4.277, 13.168], [-5.945, 1.364, 13.295], [-1.988, -4.236, 13.366], [-1.965, 1.344, 13.287], [-9.877, -4.188, 13.422], [-15.195, -7.708, 15.749], [-13.88, -0.951, 15.661], [-9.985, 1.011, 15.657], [-12.608, -3.393, 15.705], [-8.628, -1.511, 15.793], [-16.626, -5.26, 15.933], [-11.283, -5.882, 15.953], [-15.308, 1.538, 15.848], [-9.939, -8.37, 15.106], [-12.642, 1.316, 15.852], [-15.243, -3.101, 15.812], [-11.218, -1.234, 15.868], [-13.924, -5.527, 15.893], [-9.986, -3.69, 15.362], [-13.886, 3.666, 15.363], [-12.533, -8.058, 15.799], [-8.666, -6.329, 15.952], [-11.281, -10.351, 15.971], [-13.536, 2.403, 17.895], [-16.098, -2.003, 17.99], [-12.203, -0.126, 17.932], [-14.876, -4.464, 17.97], [-10.838, -2.653, 17.855], [-6.862, -0.747, 17.861], [-13.452, -6.947, 17.935], [-9.532, -5.053, 17.915], [-12.283, -9.431, 18.002], [-10.908, 2.05, 17.868], [-13.49, -2.3, 17.864], [-9.585, -0.415, 17.865], [-12.264, -4.712, 17.929], [-8.245, -2.874, 17.93], [-16.074, -6.692, 17.923], [-10.774, -7.384, 17.83], [-14.778, 0.152, 17.874], [-17.551, -4.045, 17.876], [-15.593, -7.934, 20.058], [-14.276, -1.106, 20.058], [-10.326, 0.757, 20.058], [-12.96, -3.589, 20.058], [-9.009, -1.726, 20.058], [-16.91, -5.451, 20.058], [-11.643, -6.072, 20.058], [-15.593, 1.378, 20.058], [-10.326, -8.555, 20.058], [-12.96, 1.067, 20.058], [-15.593, -3.278, 20.058], [-11.643, -1.416, 20.058], [-14.276, -5.761, 20.058], [-10.326, -3.899, 20.058], [-14.276, 3.55, 20.058], [-12.96, -8.244, 20.058], [-9.009, -6.382, 20.058], [-11.643, -10.727, 20.058], [-13.618, 2.309, 22.156], [-16.252, -2.037, 22.156], [-12.301, -0.174, 22.156], [-14.935, -4.52, 22.156], [-10.984, -2.658, 22.156], [-7.034, -0.795, 22.156], [-13.618, -7.003, 22.156], [-9.667, -5.14, 22.156], [-12.301, -9.486, 22.156], [-10.984, 1.998, 22.156], [-13.618, -2.347, 22.156], [-9.668, -0.485, 22.156], [-12.301, -4.83, 22.156], [-8.351, -2.968, 22.156], [-16.252, -6.692, 22.156], [-10.984, -7.313, 22.156], [-14.935, 0.136, 22.156], [-17.568, -4.209, 22.156]]}, "run_times": ["search of a film's placings with PET-MAD (147 atoms): 214 s on 16 vCPUs (AMD EPYC).", "r²SCAN+rVV10 relaxation of a slab, 5 runs (72 to 147 atoms): 74 to 1,502 s each on 16 vCPUs (AMD EPYC, Intel Xeon).", "r²SCAN+rVV10 levels of a slab (147 atoms): 147 s on 16 vCPUs (AMD EPYC)."]}